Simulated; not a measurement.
{"formula": "Y2ScAl", "space_group": "Imm2", "property": "orbital make-up of the electronic states", "method": {"name": "r²SCAN, with Löwdin's projections of the states", "program": "our DFT code", "known_error": "In our tests on 61 crystals, our DFT code and VASP agreed within 0.05 eV on a centre and 1 point on a share nine times in ten, but another choice of orbitals often changes a share by 10 to 60% of itself, and typically moves a centre by 0.1 eV, or by 0.3 for an early metal's d and 0.7 for a metal's p."}, "notes": ["Our DFT code projects the states on free atoms' orbitals, made orthogonal by Löwdin's method, and our own script averages over energy, so counts and shares are approximate.", "A shell's centre is the mean energy of the middle 80% of its filled states, over all its element's atoms, and its marks are the means around their 10% and 90% points. Its count includes its share of the bonds, so a formally empty shell has one too.", "Energies are from the Fermi level, and states are counted down to −17 eV. A shell may have gaps between its marks, so its centre is a mean and needn't be a level. Weight in a distant band can pull a mark far out, and the centre too.", "Densities of states are of both spins, and are converged to about 5%, except beside narrow peaks and in dips. Those at the Fermi level are averaged over about 0.1 eV, so beside a steep edge they take in its tail.", "The rest of the states lies in shells that aren't named, such as most elements' outer s, or in no orbital, as between the atoms. Most metals' empty p shells aren't projected on, so their neighbours' counts and shares take in part of that weight.", "The d shells of Y and Sc are wide enough to take in part of the neighbours' states, so their weight in the filled states and at the Fermi level can be too high."], "values": {"filled_shells": {"Y 4d": {"electrons_per_atom": 2.1, "centre_eV": -1.2, "lower_mark_eV": -3.4, "upper_mark_eV": -0.2}, "Sc 3d": {"electrons_per_atom": 1.7, "centre_eV": -0.94, "lower_mark_eV": -2.6, "upper_mark_eV": -0.2}, "Al 3p": {"electrons_per_atom": 2.5, "centre_eV": -1.84, "lower_mark_eV": -3.5, "upper_mark_eV": -0.5}}, "states_at_the_fermi_level_per_eV_per_atom": 0.94, "mean_states_per_eV_per_atom_in_ranges_from_the_fermi_level": {"−1.5 to 0 eV": 0.97, "−0.3 to 0 eV": 0.81, "0 to 0.3 eV": 0.92, "0 to 1.5 eV": 1.11}, "shares_at_the_fermi_level_percent": {"Y 4d": 55, "Sc 3d": 26, "Al 3p": 10, "the rest": 9}, "states_at_the_fermi_level_per_eV_per_atom_of_its_element": {"Y 4d": 1.03, "Sc 3d": 0.99, "Al 3p": 0.36}}, "structure": {"cell": {"a": 3.672, "b": 5.179, "c": 11.068}, "sites": [["Y", "2a", 0, 0, 0], ["Y", "2b", 0, 0.5, 0.2159], ["Sc", "2a", 0, 0, 0.4331], ["Al", "2b", 0, 0.5, 0.7292]], "relaxed_in": "r²SCAN", "starting_structure": "a calculated one from the Alexandria database"}, "ground_state": {"method": "r²SCAN", "program": "our DFT code", "energy_above_hull_meV_per_atom": 41, "magnetic_order": "none"}, "notes_on_the_results": {"notes": ["Within 1.5 eV of the Fermi level the density of states, per eV and atom and averaged over about 0.1 eV, is highest (2.10) at +1.40 eV. Within 1.5 eV of the Fermi level it is lowest (0.63) at +0.50 eV."]}, "run_times": {"this_property": ["Our DFT code, r²SCAN single point with density of states (4 atoms, 10×10×10 k-mesh, 19×19×19 k-mesh for the density of states): 17 s on 16 vCPUs (AMD EPYC)."]}}